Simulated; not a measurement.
{"formula": "Zr5Pb3As", "space_group": "P6_3/mcm", "property": "Bader charges", "method": {"name": "r²SCAN, with Bader's analysis of the density", "program": "our DFT code", "known_error": "In our tests on over 100 crystals, our DFT code's and VASP's mean charges of an element differed by 0.01 e in the median, and by about 0.3 e at most, in perchlorates, where our DFT code's match a calculation with all the electrons."}, "notes": ["Sites are numbered by element in the order of the structure's list, and are given only where an element's atoms differ by 0.05 e or more.", "A Bader charge is not an oxidation state: in a salt it's usually smaller, and in an alloy it also counts how the atoms share the space.", "Our own script averages the atoms' charges, and gives any maximum of the density on a bond between two like atoms of a non-metal or metalloid to those atoms.", "Electrons between the atoms, as in an electride, count as an atom's unless the density has a maximum there.", "The values leave out spin–orbit coupling."], "structure": {"cell": {"a": 8.752, "c": 6.037}, "sites": [["Zr", "4d", "1/3", "2/3", 0], ["Zr", "6g", 0.2574, 0, 0.25], ["Pb", "6g", 0.6044, 0, 0.25], ["As", "2b", 0, 0, 0]], "relaxed_in": "r²SCAN", "starting_structure": "a calculated one from the Open Quantum Materials Database"}, "values": {"mean_charges_e": {"Zr": 1.2, "Pb": -1.51, "As": -1.47}, "charges_of_unlike_sites_e": {"Zr1": 1.0, "Zr2": 1.34}, "mean_basin_volumes_Å3": {"Zr": 17.1, "Pb": 30.7, "As": 22.6}}, "ground_state": {"method": "r²SCAN", "program": "our DFT code", "energy_above_hull_meV_per_atom": 0, "magnetic_order": "none"}, "run_times": {"this_property": ["Our DFT code, r²SCAN single point with Bader charges (18 atoms, 288 k-points): 19 s on 16 vCPUs (AMD EPYC)."]}}